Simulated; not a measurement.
{"title": "Selective deposition: binding and first reactions of HfCp(OMe)₃ [(cyclopentadienyl)trimethoxohafnium] on amorphous SiO₂ with 4.1 OH per nm²", "notation": "A star marks what is bound to the surface. Cp is cyclopentadienyl and OMe is methoxo.", "series": [{"series": "Selective deposition: HfCp(OMe)₃ [(cyclopentadienyl)trimethoxohafnium] on each surface", "what_changes": "the surface"}, {"series": "Selective deposition: each precursor on amorphous SiO₂ with 4.1 OH per nm²", "what_changes": "the precursor"}], "method": {"slab": "The slab was cut from a glass that the learned potential PET-MAD-S 1.6 quenched from the melt, and that r²SCAN+rVV10 relaxed to zero stress. Its lower part is held, and the cut bonds there are capped with H or OH. That potential chose which silanols to condense, and annealed the top, and r²SCAN+rVV10 then chose among several forms. For this record DFT relaxed all but the 34 held atoms of the slab's 101 (Si₂₉H₁₂O₆₀), in a periodic cell of 12.05 by 12.04 Å at 91° (1.45 nm²) that is 32.5 Å high.", "dft": "Plane-wave PAW DFT, with a cutoff of 540 eV (around which the plane waves fade out), the Γ point alone, Gaussian smearing of 0.01 eV and a dipole correction. Each gas is one molecule in a box, at the same cutoff. Structures were converged on r²SCAN+rVV10's own forces, to 0.03 eV/Å unless a doubt says otherwise, by our optimiser, in which a learned potential only chooses the next point. Each energy is then a single point with a search for lower electronic states, magnetic ones included. The values in HSE06-D3(BJ), optB88-vdW, rev-vdW-DF2 and ωB97M-V are such single points on r²SCAN+rVV10's structures, and not those methods' own minima or saddles.", "search_for_poses": "Poses of the whole molecule were proposed by the learned potential PET-MAD-S 1.6.0 and another learned potential, from 240 starts and by brief heating. DFT relaxed 6 of the lowest. The bound state is the lowest that stayed whole, of those and of the reactions' own starts, and a lower one may exist.", "search_for_reactions": "The sorts of reaction were chosen by rule, from the molecule's groups and the face's sites. Each was searched with the potential PET-MAD (PET-MAD-S 1.6, learned from r²SCAN without spin), with D3(BJ) added, from many docked starts at a few sites of each kind and from the lowest poses, by climbing from half-made bonds and by driving them. A second search with a learned potential proposed further paths. DFT followed the likeliest paths of the likeliest sorts, going by their tops and by how firmly their products are held. A product is its own path's, and a lower one may lie at another site. A saddle has a negative curvature in DFT, and was followed down on both sides. No barrier was searched for between the gas, the bound state and a path's own start. A lower path, or another reaction altogether, may exist.", "warnings": "The optimiser's points go through the program's interface for dynamics, which can warn of a trajectory's energy whenever the search jumps to an unrelated structure. A real change of electronic state at a given structure shows against its single point, and is then listed as a doubt.", "states": "All of these are r²SCAN+rVV10's, unless a key names another method. An atom's number is its place in the cell, and a bonded neighbour is any atom within about 1.3 times the sum of the covalent radii, which at a saddle can be a mere contact. Energies count from the surface before the step, with any arriving gas far away. An imaginary wavenumber is from DFT's curvature along a direction that the optimiser's model gave, so its size is a lower limit. A slab's gap and edges are those of the whole thin slab at its k-points, surface states and underside included, so they aren't the material's own. Where a molecule has no bound empty level, its LUMO is a state of its box. The dipole is the whole cell's, and is positive where its positive end is on top. Lists of vibrations hold the other atoms still, and so can give a smaller imaginary one. Positions are those of the molecule and the atoms that hold it, with the vacuum along +z."}, "known_errors": ["This method's transition states missed our check against measurements: r²SCAN+rVV10 put 18 of 19, mostly of small molecules on silicon and metals, lower against the gas than experiments do, and was off by 0.38 eV on average (76% of their mean size, or 3.7 decades in a rate at 250 °C), and rev-vdW-DF2 by 0.30 eV (59%). A second check judged r²SCAN+rVV10's mean errors by pass marks that we fixed beforehand. Its measurements are mostly of small molecules, and its desorptions mostly of weakly bound ones, near 200 K. The 55 free-energy barriers to desorption from metals were 22% off, mostly too high, which passes, but is no better than guessing one value for all (rev-vdW-DF2 was 30% off, mostly too low, and misses). Without Au and Ag r²SCAN+rVV10's error is 32%, which would miss. The 31 on bare oxides and graphite were 18% off, which passes (rev-vdW-DF2 was 29% off, and misses). The 20 prefactors of desorption were 1.5 decades off, mostly too high, which only just passes, but is no better than guessing one value for all. The 16 free-energy barriers to a first reaction on metals were 26% off, mostly too low, which misses (rev-vdW-DF2 was 26% off, mostly too low, and misses). The 14 free-energy barriers to a layer's decomposition on metals were 51% off, mostly too high, which misses, and is no better than guessing one value for all (rev-vdW-DF2 was 50% off, and misses). The worst was four times too high, in a perfect layer that left its fragments no free site, and 3 more layers gave no value. The 10 chances that a precursor reacts at a collision were 4.2 decades off, too high in 8, which misses, and is no better than guessing one value for all (rev-vdW-DF2 was 4.0 decades off, too high in 8, and misses). About half of those references are our estimates from the dose that saturates a face, whereas the calculation is for its best site. The 12 chances that H₂ or CH₄ reacts at a collision with a metal were 1.6 decades off, too high in 12, which passes (rev-vdW-DF2 was 1.0 decades off, too high in 10, and passes). The 43 full layers' densities were 27% off, which misses. On metals the outcome was right for 42 of 43 molecules that react on heating, and 18 of 27 that leave whole, which misses. Another 5 of its slowest cases hadn't ended. No rate was checked for a precursor of Mo, Ru or Hf, on a native oxide, or for any precursor on a layer.", "In r²SCAN+rVV10, 39 bound states moved by 0.02 eV on average (1% of the binding), and by 0.2 eV at most. The tops of 34 fastest reactions moved by 0.11 eV (11% of the barrier): four were lower by 0.1 to 0.5 eV, and three were higher, the worst by 0.8 and 1.2 eV. Once a slower reaction's top fell by 0.5 eV, which made it the fastest. Both searches share their potentials and their rules for sites, so they can miss the same path.", "Outside the rates, energies are electronic ones, extrapolated to no smearing, with no zero-point, thermal or entropy terms and no spin–orbit coupling. They hold for this slab and coverage, and the slab's size wasn't varied for this case.", "The face is one ideal slab, without steps, defects or impurities other than any that its description names, and it carries one such molecule in each cell.", "These are calculated steps on ideal slabs, and no forecast of whether or where a film grows, even where the methods agree. A rule that we built on such steps called 22 of 50 published cases of selective deposition rightly (44%), where always saying “no selectivity” gets 25.", "The SiO₂ slab isn't in its lowest form. The values here count from the slab as it was prepared, unless they say otherwise."], "doubts": ["This is one patch of 1.5 nm² of one glass, whose sites differ from each other and from other patches'. It has strained small rings, and hollows about 5 Å deep."], "binding": {"value": {"quantity": "adsorption energy, which is negative where it binds. With its sign turned it's the barrier to desorption, if none lies in the way of adsorption", "eV": {"r²SCAN+rVV10": -1.45, "HSE06-D3(BJ)": -1.58, "optB88-vdW": -1.67, "rev-vdW-DF2": -1.36, "ωB97M-V": -1.44}, "agreement": "The slab's 5 methods with dispersion agree on the sign, and span 0.31 eV, or 21% of r²SCAN+rVV10's value."}, "relaxed_poses_above_the_lowest_in_r²SCAN+rVV10_eV": "0.00, 0.01, 0.07, 0.09, 0.16, 0.43. These are the relaxations' own energies, before any search for a lower magnetic state.", "held_by": "2 hydrogen bonds between its O and the face's H", "shortest_distances_Å": {"its O to the face's H": 1.59}, "its_most_stretched_bond": "Hf–O, by 3%", "states": {"the surface alone": {"bonded_neighbours_Å": {"H93": "O92 0.96", "H101": "O100 0.96"}, "bader_charges_e": {"H93": 0.61, "H101": 0.62}, "gap_eV": {"r²SCAN+rVV10": 6.22, "HSE06-D3(BJ)": 7.34}, "band_edges_from_the_vacuum_eV": {"r²SCAN+rVV10": {"highest_filled": -8.15, "lowest_empty": -1.93}, "HSE06-D3(BJ)": {"highest_filled": -9.09, "lowest_empty": -1.75}}, "dipole_e_Å": -0.49}, "the free molecule": {"bonded_neighbours_Å": {"Hf102": "O124 1.92, O119 1.92, O114 1.93, C106 2.51, C105 2.52, C107 2.52, C104 2.52, C103 2.52", "O119": "C118 1.39, Hf102 1.92", "O124": "C123 1.39, Hf102 1.92"}, "bader_charges_e": {"Hf102": 2.53, "O119": -1.26, "O124": -1.26}, "homo_lumo_gap_eV": {"r²SCAN+rVV10": 5.6, "HSE06-D3(BJ)": 6.09}}, "the bound molecule": {"bonded_neighbours_Å": {"H93": "O92 0.98", "H101": "O100 1.00", "Hf102": "O114 1.90, O119 1.97, O124 1.99, C104 2.48, C105 2.49, C106 2.50, C103 2.50, C107 2.50", "O119": "C118 1.42, Hf102 1.97", "O124": "C123 1.43, Hf102 1.99"}, "bader_charges_e": {"H93": 0.65, "H101": 0.67, "Hf102": 2.51, "O119": -1.24, "O124": -1.23, "sum over the atoms from the gas": 0.1}, "gap_eV": {"r²SCAN+rVV10": 5.03, "HSE06-D3(BJ)": 5.83}, "dipole_e_Å": -0.05}}, "vibrations": {"method": "r²SCAN+rVV10, harmonic, with imaginary wavenumbers written as negative", "moving_atoms": "C8H16HfO3", "zero_point_energy_less_the_reactants_eV": 0.1, "wavenumbers_per_cm": [3230, 3223, 3221, 3213, 3202, 3199, 3086, 3081, 3074, 3064, 3064, 3058, 2994, 2991, 2988, 2868, 1499, 1495, 1490, 1488, 1484, 1481, 1477, 1469, 1468, 1467, 1463, 1387, 1386, 1289, 1201, 1189, 1176, 1174, 1173, 1173, 1148, 1143, 1120, 1095, 1094, 1081, 1045, 1036, 1033, 948, 945, 912, 866, 860, 844, 830, 824, 811, 811, 635, 634, 533, 502, 465, 301, 278, 265, 259, 240, 231, 210, 202, 196, 178, 159, 142, 132, 128, 104, 97, 76, 72, 58, 45, 41, 33, 28, 12]}, "positions_Å": "O92 11.06 0.91 15.90; H93 12.04 0.95 16.01; O100 11.07 5.33 15.81; H101 11.80 4.75 16.18; Hf102 14.31 2.77 16.91; C103 16.58 2.79 17.95; C104 15.93 3.99 18.33; C105 14.84 3.65 19.17; C106 14.81 2.24 19.30; C107 15.89 1.71 18.54; H108 17.45 2.71 17.31; H109 16.21 4.98 18.03; H110 14.14 4.34 19.62; H111 14.09 1.66 19.86; H112 16.13 0.67 18.42; C113 16.11 3.93 14.51; O114 15.04 3.47 15.30; H115 16.23 3.30 13.63; H116 17.05 3.90 15.09; H117 15.93 4.96 14.20; C118 13.77 -0.37 17.08; O119 13.66 0.94 16.54; H120 14.74 -0.80 16.85; H121 13.62 -0.36 18.16; H122 13.00 -1.01 16.63; C123 11.54 3.45 18.06; O124 12.56 3.71 17.10; H125 10.79 2.79 17.63; H126 11.08 4.39 18.36; H127 11.95 2.97 18.96"}, "reactions": [{"sort": "exchange of its OMe with the face's O–H", "equation": "O–H* + HfCp(OMe)₃ → O–Hf(C₅H₅)(OMe)₂* + MeOH", "reacting_bonds": {"where_the_path's_search_began": "at an OH bonded to one Si, with that group's own hydrogen", "bonds_to_form": ["H93–O114", "Hf102–O92"], "bonds_to_break": ["O92–H93"], "bonds_free_to_break_or_stay": ["Hf102–O114"]}, "outcome": "One saddle was found on the path.", "values": [{"quantity": "barrier, from the bound molecule to the highest saddle", "eV": {"r²SCAN+rVV10": 0.31, "HSE06-D3(BJ)": 0.41, "optB88-vdW": 0.4, "rev-vdW-DF2": 0.36, "ωB97M-V": 0.37}, "agreement": "The slab's 5 methods with dispersion span 0.10 eV, or 32% of r²SCAN+rVV10's value."}, {"quantity": "energy of the highest saddle, from the reactants apart", "eV": {"r²SCAN+rVV10": -1.14, "HSE06-D3(BJ)": -1.17, "optB88-vdW": -1.27, "rev-vdW-DF2": -1.0, "ωB97M-V": -1.08}, "agreement": "The slab's 5 methods with dispersion agree on the sign, and span 0.27 eV, or 24% of r²SCAN+rVV10's value."}, {"quantity": "reaction energy with all the products on the surface, from the reactants apart", "eV": {"r²SCAN+rVV10": -1.77, "HSE06-D3(BJ)": -1.81, "optB88-vdW": -1.89, "rev-vdW-DF2": -1.58, "ωB97M-V": -1.81}, "agreement": "The slab's 5 methods with dispersion agree on the sign, and span 0.31 eV, or 18% of r²SCAN+rVV10's value."}, {"quantity": "reaction energy with the by-product in the gas, from the reactants apart", "eV": {"r²SCAN+rVV10": -1.13, "HSE06-D3(BJ)": -1.31, "optB88-vdW": -1.27, "rev-vdW-DF2": -1.07, "ωB97M-V": -1.18}, "agreement": "The slab's 5 methods with dispersion agree on the sign, and span 0.24 eV, or 21% of r²SCAN+rVV10's value."}, {"quantity": "desorption energy of the by-product, which includes the surface's relaxation afterwards, with no barrier searched for", "eV": {"r²SCAN+rVV10": 0.64, "HSE06-D3(BJ)": 0.51, "optB88-vdW": 0.62, "rev-vdW-DF2": 0.51, "ωB97M-V": 0.64}, "agreement": "The slab's 5 methods with dispersion agree on the sign, and span 0.13 eV, or 20% of r²SCAN+rVV10's value."}], "states": [{"state": "the path's start", "is": "a minimum", "energy_eV": -1.15, "lengths_Å": {"H93–O114": 1.53, "Hf102–O92": 2.37, "O92–H93": 1.02, "Hf102–O114": 2.04}, "bonded_neighbours_Å": {"O92": "H93 1.02, Si71 1.63, Hf102 2.37", "H93": "O92 1.02", "Hf102": "O124 1.92, O119 2.03, O114 2.04, O92 2.37, C105 2.49, C104 2.49, C103 2.53, C106 2.53, C107 2.56", "O114": "C113 1.41, Hf102 2.04"}, "bader_charges_e": {"O92": -1.51, "H93": 0.66, "Hf102": 2.55, "O114": -1.24, "sum over the atoms from the gas": 0.09}, "gap_eV": {"r²SCAN+rVV10": 4.37, "HSE06-D3(BJ)": 5.14}, "dipole_e_Å": -0.35}, {"state": "the saddle", "is": "a saddle", "energy_eV": -1.14, "lengths_Å": {"H93–O114": 1.33, "Hf102–O92": 2.29, "O92–H93": 1.1, "Hf102–O114": 2.09}, "angles_deg": {"O92–H93–O114": 139, "Hf102–O114–H93": 81, "H93–O92–Hf102": 77, "O114–Hf102–O92": 62}, "imaginary_wavenumber_per_cm": 150, "bonded_neighbours_Å": {"O92": "H93 1.10, Si71 1.62, Hf102 2.29", "H93": "O92 1.10, Hf102 2.30", "Hf102": "O124 1.92, O119 2.03, O114 2.09, O92 2.29, H93 2.30, C105 2.48, C104 2.49, C106 2.52, C103 2.53, C107 2.56", "O114": "C113 1.41, Hf102 2.09"}, "bader_charges_e": {"O92": -1.52, "H93": 0.65, "Hf102": 2.55, "O114": -1.24}, "gap_eV": {"r²SCAN+rVV10": 4.49, "HSE06-D3(BJ)": 5.27}, "dipole_e_Å": -0.26}, {"state": "the path's end", "is": "a minimum", "energy_eV": -1.77, "lengths_Å": {"H93–O114": 0.96, "Hf102–O92": 2.0, "O92–H93": 2.36, "Hf102–O114": 2.34}, "bonded_neighbours_Å": {"O92": "Si71 1.58, Hf102 2.00", "H93": "O114 0.96", "Hf102": "O124 1.91, O92 2.00, O119 2.04, O114 2.34, C105 2.50, C104 2.50, C106 2.52, C103 2.54, C107 2.56", "O114": "H93 0.96, C113 1.43, Hf102 2.34"}, "bader_charges_e": {"O92": -1.54, "H93": 0.61, "Hf102": 2.58, "O114": -1.18}, "gap_eV": {"r²SCAN+rVV10": 4.71, "HSE06-D3(BJ)": 5.5}, "dipole_e_Å": 0.0}, {"state": "the surface after the step", "is": "a minimum", "lengths_Å": {"Hf102–O92": 1.96}, "bonded_neighbours_Å": {"O92": "Si71 1.59, Hf102 1.96", "Hf102": "O124 1.89, O92 1.96, O119 1.99, C105 2.50, C104 2.50, C103 2.51, C106 2.52, C107 2.52"}, "bader_charges_e": {"O92": -1.53, "Hf102": 2.54}, "gap_eV": {"r²SCAN+rVV10": 4.98, "HSE06-D3(BJ)": 5.75}, "band_edges_from_the_vacuum_eV": {"r²SCAN+rVV10": {"highest_filled": -6.42, "lowest_empty": -1.44}, "HSE06-D3(BJ)": {"highest_filled": -6.94, "lowest_empty": -1.19}}, "dipole_e_Å": -0.09}, {"state": "the leaving gas", "is": "a molecule of CH₄O", "lengths_Å": {"H93–O114": 0.96}, "bonded_neighbours_Å": {"H93": "O114 0.96", "O114": "H93 0.96, C113 1.42"}, "bader_charges_e": {"H93": 0.56, "O114": -1.11}, "homo_lumo_gap_eV": {"r²SCAN+rVV10": 6.42, "HSE06-D3(BJ)": 7.07}}], "vibrations_at_its_top": {"method": "r²SCAN+rVV10, harmonic, with imaginary wavenumbers written as negative", "moving_atoms": "C8H16HfO4", "zero_point_energy_less_the_reactants_eV": 0.02, "wavenumbers_per_cm": [3236, 3223, 3220, 3208, 3197, 3087, 3081, 3060, 3058, 3051, 3048, 2990, 2986, 2978, 2578, 1910, 1501, 1499, 1492, 1489, 1485, 1480, 1476, 1474, 1469, 1469, 1465, 1390, 1385, 1288, 1247, 1224, 1179, 1178, 1176, 1171, 1169, 1148, 1141, 1121, 1090, 1083, 1042, 1039, 1037, 1034, 980, 937, 916, 907, 864, 860, 831, 818, 813, 755, 633, 629, 509, 472, 446, 382, 309, 291, 277, 258, 250, 245, 223, 192, 177, 162, 146, 138, 135, 109, 99, 91, 88, 72, 70, 48, 46, 37, 34, 21, -103]}, "positions_Å": {"the saddle": "Si71 10.31 0.72 14.47; O92 11.28 0.86 15.76; H93 11.88 0.02 16.14; Hf102 12.62 1.85 17.33; C103 10.73 1.20 18.89; C104 11.86 1.52 19.68; C105 12.12 2.90 19.52; C106 11.15 3.43 18.64; C107 10.29 2.38 18.25; H108 10.29 0.22 18.78; H109 12.43 0.83 20.28; H110 12.94 3.44 19.97; H111 11.09 4.45 18.30; H112 9.45 2.45 17.57; C113 13.29 -1.24 17.80; O114 12.94 -0.18 16.93; H115 13.77 -2.04 17.24; H116 12.40 -1.64 18.30; H117 13.99 -0.88 18.56; C118 14.09 4.03 15.76; O119 12.85 3.38 16.03; H120 13.91 5.07 15.46; H121 14.73 4.04 16.65; H122 14.62 3.53 14.95; C123 15.75 1.38 17.70; O124 14.45 1.90 17.88; H125 15.72 0.46 17.11; H126 16.21 1.17 18.67; H127 16.38 2.10 17.17", "the surface after the step": "Si71 10.33 0.68 14.48; O92 11.27 0.86 15.75; Hf102 12.38 1.82 17.05; C103 10.82 1.10 18.87; C104 12.06 1.37 19.48; C105 12.33 2.76 19.36; C106 11.23 3.35 18.68; C107 10.30 2.33 18.37; H108 10.35 0.14 18.77; H109 12.71 0.64 19.95; H110 13.20 3.27 19.72; H111 11.14 4.39 18.42; H112 9.37 2.45 17.83; C118 14.22 4.02 15.87; O119 12.92 3.49 16.10; H120 14.14 5.09 15.64; H121 14.85 3.92 16.76; H122 14.70 3.52 15.03; C123 15.17 0.19 17.51; O124 14.03 0.89 17.10; H125 15.10 -0.86 17.21; H126 15.29 0.24 18.60; H127 16.06 0.62 17.03"}}, {"sort": "exchange of its C₅H₅ with the face's O–H", "equation": "O–H* + HfCp(OMe)₃ → O–Hf(OMe)₃* + CpH", "reacting_bonds": {"where_the_path's_search_began": "at an OH bonded to one Si, with that group's own hydrogen, from a start that also touches an OH bonded to one Si", "bonds_to_form": ["H99–C104", "Hf102–O98"], "bonds_to_break": ["O98–H99"], "pairs_that_the_search_drew_together": ["Hf102–O96"], "bonds_free_to_break_or_stay": ["Hf102–C103", "Hf102–C104", "Hf102–C105", "Hf102–C106", "Hf102–C107"]}, "outcome": "Two saddles were found on the path.", "reference": "Its energies count from another form of the surface, 0.02 eV below the prepared one in r²SCAN+rVV10, unlike the binding's. A barrier from the bound molecule, and the rates, take each state from its own form of the surface, and the plain difference of the two states' energies is 0.02 eV smaller.", "values": [{"quantity": "barrier, from the bound molecule to the highest saddle", "eV": {"r²SCAN+rVV10": 1.04, "HSE06-D3(BJ)": 1.33, "optB88-vdW": 1.23, "rev-vdW-DF2": 1.2, "ωB97M-V": 1.15}, "agreement": "The slab's 5 methods with dispersion span 0.29 eV, or 28% of r²SCAN+rVV10's value."}, {"quantity": "energy of the highest saddle, from the reactants apart", "eV": {"r²SCAN+rVV10": -0.41, "HSE06-D3(BJ)": -0.25, "optB88-vdW": -0.44, "rev-vdW-DF2": -0.16, "ωB97M-V": -0.29}, "agreement": "The slab's 5 methods with dispersion agree on the sign, and span 0.28 eV, or 68% of r²SCAN+rVV10's value."}, {"quantity": "reaction energy with all the products on the surface, from the reactants apart", "eV": {"r²SCAN+rVV10": -1.71, "HSE06-D3(BJ)": -1.67, "optB88-vdW": -1.92, "rev-vdW-DF2": -1.52, "ωB97M-V": -1.75}, "agreement": "The slab's 5 methods with dispersion agree on the sign, and span 0.40 eV, or 23% of r²SCAN+rVV10's value."}, {"quantity": "reaction energy with the by-product in the gas, from the reactants apart", "eV": {"r²SCAN+rVV10": -0.88, "HSE06-D3(BJ)": -0.85, "optB88-vdW": -1.01, "rev-vdW-DF2": -0.8, "ωB97M-V": -0.87}, "agreement": "The slab's 5 methods with dispersion agree on the sign, and span 0.21 eV, or 24% of r²SCAN+rVV10's value."}, {"quantity": "desorption energy of the by-product, which includes the surface's relaxation afterwards, with no barrier searched for", "eV": {"r²SCAN+rVV10": 0.83, "HSE06-D3(BJ)": 0.82, "optB88-vdW": 0.91, "rev-vdW-DF2": 0.72, "ωB97M-V": 0.88}, "agreement": "The slab's 5 methods with dispersion agree on the sign, and span 0.19 eV, or 23% of r²SCAN+rVV10's value."}], "states": [{"state": "saddle 1", "is": "a saddle", "energy_eV": -0.41, "lengths_Å": {"H99–C104": 1.79, "Hf102–O98": 2.31, "O98–H99": 1.01, "Hf102–O96": 2.38, "Hf102–C103": 2.97, "Hf102–C104": 3.15, "Hf102–C105": 2.9, "Hf102–C106": 2.56, "Hf102–C107": 2.61}, "angles_deg": {"O98–H99–C104": 157, "Hf102–C104–H99": 54, "H99–O98–Hf102": 90, "C103–Hf102–O98": 71, "C104–Hf102–O98": 58, "C105–Hf102–O98": 76, "C106–Hf102–O98": 103, "C107–Hf102–O98": 98}, "imaginary_wavenumber_per_cm": 50, "bonded_neighbours_Å": {"O96": "H97 0.97, Si72 1.65, Hf102 2.38", "O98": "H99 1.01, Si74 1.63, Hf102 2.31", "H99": "O98 1.01", "Hf102": "O119 1.90, O124 1.92, O114 2.11, O98 2.31, O96 2.38, C106 2.56, C107 2.61", "C103": "H108 1.08, C107 1.40, C104 1.42", "C104": "H109 1.08, C105 1.41, C103 1.42", "C105": "H110 1.08, C106 1.41, C104 1.41", "C106": "H111 1.08, C105 1.41, C107 1.42, Hf102 2.56", "C107": "H112 1.08, C103 1.40, C106 1.42, Hf102 2.61"}, "bader_charges_e": {"O96": -1.47, "O98": -1.49, "H99": 0.6, "Hf102": 2.63, "C103": -0.11, "C104": -0.19, "C105": -0.1, "C106": -0.19, "C107": -0.17}, "gap_eV": {"r²SCAN+rVV10": 3.52, "HSE06-D3(BJ)": 4.21}, "dipole_e_Å": -0.52}, {"state": "the path's end", "is": "a minimum", "energy_eV": -1.71, "lengths_Å": {"H99–C104": 1.1, "Hf102–O98": 2.03, "O98–H99": 2.59, "Hf102–O96": 2.31, "Hf102–C103": 4.16, "Hf102–C104": 3.7, "Hf102–C105": 2.91, "Hf102–C106": 3.07, "Hf102–C107": 3.86}, "bonded_neighbours_Å": {"O96": "H97 0.98, Si72 1.65, Hf102 2.31", "O98": "Si74 1.57, Hf102 2.03", "H99": "C104 1.10", "Hf102": "O124 1.91, O119 1.93, O98 2.03, O114 2.03, O96 2.31", "C103": "H108 1.08, C107 1.35, C104 1.49", "C104": "H99 1.10, H109 1.10, C103 1.49, C105 1.50", "C105": "H110 1.08, C106 1.36, C104 1.50", "C106": "H111 1.08, C105 1.36, C107 1.46", "C107": "H112 1.08, C103 1.35, C106 1.46"}, "bader_charges_e": {"O96": -1.47, "O98": -1.55, "H99": 0.06, "Hf102": 2.68, "C103": -0.04, "C104": 0.02, "C105": -0.13, "C106": -0.07, "C107": -0.03}, "gap_eV": {"r²SCAN+rVV10": 4.09, "HSE06-D3(BJ)": 4.97}, "dipole_e_Å": -0.08}, {"state": "the surface after the step", "is": "a minimum", "lengths_Å": {"Hf102–O98": 2.03, "Hf102–O96": 2.27}, "bonded_neighbours_Å": {"O96": "H97 0.98, Si72 1.65, Hf102 2.27", "O98": "Si74 1.57, Hf102 2.03", "Hf102": "O124 1.90, O119 1.93, O114 2.00, O98 2.03, O96 2.27"}, "bader_charges_e": {"O96": -1.47, "O98": -1.55, "Hf102": 2.69}, "gap_eV": {"r²SCAN+rVV10": 4.97, "HSE06-D3(BJ)": 6.0}, "band_edges_from_the_vacuum_eV": {"r²SCAN+rVV10": {"highest_filled": -6.45, "lowest_empty": -1.49}, "HSE06-D3(BJ)": {"highest_filled": -7.28, "lowest_empty": -1.28}}, "dipole_e_Å": -0.14}]}], "rates": {"about": "Rates are by transition-state theory, from each named method's energies on r²SCAN+rVV10's structures, with a value for each temperature. The spread is the range of the methods' logarithms. rev-vdW-DF2 and optB88-vdW are close kin, so their agreement shows little. Gases are ideal, with their translation, rigid rotation, symmetry number and spin. Calculated vibrations are r²SCAN+rVV10's harmonic ones, of the whole molecule and of the surface's light atoms that it engages. A small imaginary one counts as real, and any under 50 cm⁻¹ is raised to that. Estimated vibrations come from a rule of ours, which turns a gas's rigid motions into soft vibrations and is fitted to calculated ones, so their prefactors are only typical ones. On 919 calculated states, most of them outside that fit, it misses the free energy's thermal part by 12% on average (about 13-fold in a rate at 280 °C), and by far more with bulky ligands, so it's shifted to match a like calculated state where there is one. Every site is taken to cover 0.2 nm², to match the calculated one, to ignore its neighbours and to trap each molecule that strikes it while it's empty. Desorption follows from that by detailed balance. “At once” marks a constant over kT/h, about 10¹³ s⁻¹, where this theory fails and no spread is given. A reaction's rate is how fast an unreacted site is converted for good, if that were its only reaction. A product can fall back until its by-product leaves, or until a further step uses it up, which is assumed to take a second. Only the time that a site spends unreacted is counted, so a rate can exceed that step's. The rate includes the wait for a molecule, so it can't exceed the collisions, and methods that all reach that limit may still differ on the barrier. Tunnelling, other conformers and a weakly bound molecule's free gliding are left out, so the spread isn't the whole error. These are single steps on an ideal face, and not rates of growth.", "celsius": [150, 250, 350, 450], "gas_pressure_Pa": 10, "log10_collisions_with_a_site_per_second": [4.1, 4.1, 4.1, 4.0], "the_whole_molecule": {"vibrations": "calculated", "entropy_of_adsorption_J_per_mol_K_at_250_C_and_1_bar": -273, "desorption": {"log10_prefactor_per_second_at_250_C": 22.1, "arrhenius_activation_energy_eV_at_250_C": {"r²SCAN+rVV10": 1.36, "rev-vdW-DF2": 1.26, "optB88-vdW": 1.57, "HSE06-D3(BJ)": 1.48, "ωB97M-V": 1.34}, "log10_rate_constant_per_second": {"r²SCAN+rVV10": [6.0, 9.1, 11.1, 12.6], "rev-vdW-DF2": [7.1, 10.0, 11.9, "at once"], "optB88-vdW": [3.4, 7.0, 9.4, 11.1], "HSE06-D3(BJ)": [4.4, 7.8, 10.1, 11.8], "ωB97M-V": [6.1, 9.2, 11.2, 12.7], "spread": [3.7, 3.0, 2.5, null]}}, "log10_share_of_sites_taken_if_it_did_not_react": {"r²SCAN+rVV10": [-1.8, -5.0, -7.1, -8.6], "rev-vdW-DF2": [-3.0, -5.9, -7.9, -9.3], "optB88-vdW": [-0.1, -2.9, -5.3, -7.1], "HSE06-D3(BJ)": [-0.5, -3.7, -6.1, -7.7], "ωB97M-V": [-2.0, -5.1, -7.2, -8.7], "spread": [2.9, 3.0, 2.6, 2.2]}}, "reactions": [{"equation": "O–H* + HfCp(OMe)₃ → O–Hf(C₅H₅)(OMe)₂* + MeOH", "vibrations": "calculated", "over_its_transition_state_from_the_bound_molecule": {"log10_prefactor_per_second_at_250_C": 12.6, "arrhenius_activation_energy_eV_at_250_C": {"r²SCAN+rVV10": 0.23, "rev-vdW-DF2": 0.27, "optB88-vdW": 0.32, "HSE06-D3(BJ)": 0.33, "ωB97M-V": 0.28}, "log10_rate_constant_per_second": {"r²SCAN+rVV10": [9.8, 10.4, 10.7, 11.0], "rev-vdW-DF2": [9.3, 9.9, 10.4, 10.7], "optB88-vdW": [8.8, 9.5, 10.0, 10.3], "HSE06-D3(BJ)": [8.7, 9.4, 9.9, 10.3], "ωB97M-V": [9.2, 9.9, 10.3, 10.6], "spread": [1.1, 1.0, 0.8, 0.7]}}, "log10_reverse_rate_constant_per_second": {"r²SCAN+rVV10": [5.8, 7.0, 7.8, 8.4], "rev-vdW-DF2": [6.3, 7.4, 8.2, 8.7], "optB88-vdW": [5.9, 7.1, 7.9, 8.5], "HSE06-D3(BJ)": [5.6, 6.8, 7.7, 8.3], "ωB97M-V": [4.5, 5.9, 6.9, 7.6], "spread": [1.8, 1.5, 1.3, 1.1]}, "desorption_of_its_by_product": {"log10_prefactor_per_second_at_250_C": 16.9, "arrhenius_activation_energy_eV_at_250_C": {"r²SCAN+rVV10": 0.54, "rev-vdW-DF2": 0.41, "optB88-vdW": 0.52, "HSE06-D3(BJ)": 0.41, "ωB97M-V": 0.54}, "log10_rate_constant_per_second": {"r²SCAN+rVV10": [10.5, 11.7, 12.5, 13.1], "rev-vdW-DF2": [12.0, 12.9, "at once", "at once"], "optB88-vdW": [10.8, 11.9, 12.7, "at once"], "HSE06-D3(BJ)": [12.0, 13.0, "at once", "at once"], "ωB97M-V": [10.5, 11.8, 12.6, 13.1], "spread": [1.5, 1.3, null, null]}}, "log10_chance_that_a_colliding_molecule_reacts_before_it_leaves": {"r²SCAN+rVV10": [0.0, 0.0, -0.6, -1.7], "rev-vdW-DF2": [0.0, -0.3, -1.6, -2.6], "optB88-vdW": [0.0, 0.0, -0.1, -0.8], "HSE06-D3(BJ)": [0.0, 0.0, -0.4, -1.5], "ωB97M-V": [0.0, -0.1, -1.0, -2.1], "spread": [0.0, 0.3, 1.5, 1.8]}, "log10_rate_per_site_per_second_if_it_were_the_only_reaction": {"r²SCAN+rVV10": [4.1, 4.1, 3.5, 2.4], "rev-vdW-DF2": [4.1, 3.8, 2.5, 1.4], "optB88-vdW": [4.1, 4.1, 4.0, 3.2], "HSE06-D3(BJ)": [4.1, 4.1, 3.7, 2.6], "ωB97M-V": [4.1, 4.0, 3.1, 1.9], "spread": [0.0, 0.3, 1.5, 1.8]}}, {"equation": "O–H* + HfCp(OMe)₃ → O–Hf(OMe)₃* + CpH", "vibrations": "calculated and estimated", "over_its_transition_state_from_the_bound_molecule": {"log10_prefactor_per_second_at_250_C": 12.6, "log10_rate_constant_per_second": {"r²SCAN+rVV10": [0.5, 2.8, 4.4, 5.5], "rev-vdW-DF2": [-1.3, 1.3, 3.1, 4.4], "optB88-vdW": [-1.7, 1.0, 2.9, 4.2], "HSE06-D3(BJ)": [-2.9, 0.1, 2.1, 3.5], "ωB97M-V": [-0.8, 1.8, 3.5, 4.8], "spread": [3.4, 2.7, 2.3, 2.0]}}, "log10_rate_per_site_per_second_if_it_were_the_only_reaction": {"r²SCAN+rVV10": [-1.3, -2.1, -2.7, -3.1], "rev-vdW-DF2": [-4.3, -4.6, -4.7, -4.8], "optB88-vdW": [-1.8, -1.9, -2.5, -2.9], "HSE06-D3(BJ)": [-3.4, -3.7, -4.0, -4.2], "ωB97M-V": [-2.8, -3.3, -3.7, -3.9], "spread": [3.0, 2.7, 2.2, 1.9]}}]}, "run_times": ["placing of the adsorbate's starts, by geometry alone: 5 s on 4 vCPUs (Intel Xeon).", "relaxations with a learned potential, and not DFT, 2 runs (127 atoms): 2 to 66 s each on one shared H100.", "anneals by molecular dynamics, and relaxations with a learned potential, and not DFT, 3 runs (116 to 127 atoms): 19 to 76 s each on one shared H100.", "search for poses with the learned potential PET-MAD-S 1.6.0 and D3 (127 atoms): 1,367 s on 16 vCPUs (Intel Xeon).", "r²SCAN+rVV10 relaxation, with the learned potential PET-MAD choosing the steps, 14 runs (101 to 127 atoms): 36 to 144 s each on 16 vCPUs (AMD EPYC).", "r²SCAN+rVV10 single point, with a search for lower electronic states, 17 runs (101 to 127 atoms): 47 to 764 s each on 16 vCPUs (AMD EPYC, Intel Xeon).", "r²SCAN+rVV10 relaxation of a molecule in the DFT code, with the learned potential PET-MAD choosing the steps (26 atoms): 70 s on 16 vCPUs (AMD EPYC).", "r²SCAN+rVV10 single point of a molecule in the DFT code, with a search for lower electronic states (26 atoms): 55 s on 16 vCPUs (AMD EPYC).", "search for the step's paths with the learned potential PET-MAD and D3(BJ), 2 runs (127 atoms): 3,077 to 3,511 s each on 32 vCPUs (AMD EPYC).", "first guesses at the step's saddles with the learned potential PET-MAD and D3(BJ), 2 runs (127 atoms): 376 to 379 s each on 16 vCPUs (AMD EPYC, Intel Xeon).", "searches for saddles and their ends with a learned potential, and not DFT, 6 runs (127 atoms): 25 to 326 s each on one shared H100.", "turning groups about their bonds, with no energies, 2 runs: 2 s each on 4 vCPUs (AMD EPYC).", "checks of the proposed structures with the learned potential PET-MAD and D3(BJ), 2 runs (127 atoms): 625 to 664 s each on 8 vCPUs (AMD EPYC).", "r²SCAN+rVV10 search for saddles and their ends in the DFT code, with the learned potential PET-MAD choosing the steps, 2 runs (127 atoms): 907 to 993 s each on 32 vCPUs (AMD EPYC).", "r²SCAN+rVV10 relaxation of a molecule in the DFT code, with the learned potential PET-MAD choosing the steps, 2 runs (6 to 11 atoms): 34 to 50 s each on 8 vCPUs (AMD EPYC, Intel Xeon).", "r²SCAN+rVV10 single point of a molecule in the DFT code, with a search for lower electronic states, 2 runs (6 to 11 atoms): 39 to 56 s each on 8 vCPUs (AMD EPYC, Intel Xeon).", "rev-vdW-DF2 single point of a molecule in the DFT code, with a search for lower electronic states (26 atoms): 46 s on 16 vCPUs (AMD EPYC).", "optB88-vdW single point of a molecule in the DFT code, with a search for lower electronic states (26 atoms): 306 s on 16 vCPUs (Intel Xeon).", "HSE06-D3(BJ) single point of a molecule in the DFT code, with a search for lower electronic states (26 atoms): 15 s on one H100.", "ωB97M-V single point of a molecule in the DFT code, with a search for lower electronic states (26 atoms): 24 s on one H100.", "rev-vdW-DF2 single point of a molecule in the DFT code, with a search for lower electronic states, 2 runs (6 to 11 atoms): 21 to 49 s each on 8 vCPUs (AMD EPYC, Intel Xeon).", "optB88-vdW single point of a molecule in the DFT code, with a search for lower electronic states, 2 runs (6 to 11 atoms): 50 to 57 s each on 8 vCPUs (Intel Xeon).", "HSE06-D3(BJ) single point of a molecule in the DFT code, with a search for lower electronic states, 2 runs (6 to 11 atoms): 25 to 59 s each on 8 vCPUs (AMD EPYC, Intel Xeon).", "ωB97M-V single point of a molecule in the DFT code, with a search for lower electronic states, 2 runs (6 to 11 atoms): 135 to 223 s each on 8 vCPUs (Intel Xeon).", "rev-vdW-DF2 single point, with a search for lower electronic states, 3 runs (101 to 127 atoms): 30 to 109 s each on 16 vCPUs (AMD EPYC, Intel Xeon).", "optB88-vdW single point, with a search for lower electronic states, 3 runs (101 to 127 atoms): 29 to 241 s each on 16 vCPUs (AMD EPYC, Intel Xeon).", "HSE06-D3(BJ) single point, with a search for lower electronic states (101 atoms): 13 s on one H200.", "ωB97M-V single point, with a search for lower electronic states (101 atoms): 31 s on one H200.", "rev-vdW-DF2 single points on 4 structures in the DFT code, with a search for lower electronic states (127 atoms): 743 s on 16 vCPUs (Intel Xeon).", "optB88-vdW single points on 4 structures in the DFT code, with a search for lower electronic states (127 atoms): 750 s on 16 vCPUs (Intel Xeon).", "HSE06-D3(BJ) single points on 4 structures in the DFT code, with a search for lower electronic states (127 atoms): 70 s on one H100.", "ωB97M-V single points on 4 structures in the DFT code, with a search for lower electronic states (127 atoms): 131 s on one H100.", "r²SCAN+rVV10 search for saddles and their ends in the DFT code, with the learned potential PET-MAD choosing the steps, 2 runs (127 atoms): 278 to 473 s each on one H100.", "HSE06-D3(BJ) single point, with a search for lower electronic states, 2 runs (101 to 127 atoms): 19 to 21 s each on one H100.", "ωB97M-V single point, with a search for lower electronic states, 2 runs (101 to 127 atoms): 33 to 34 s each on one H100.", "rev-vdW-DF2 single points on 6 structures in the DFT code, with a search for lower electronic states (127 atoms): 1,650 s on 16 vCPUs (Intel Xeon).", "optB88-vdW single points on 6 structures in the DFT code, with a search for lower electronic states (127 atoms): 662 s on 16 vCPUs (Intel Xeon).", "HSE06-D3(BJ) single points on 6 structures in the DFT code, with a search for lower electronic states (127 atoms): 92 s on one H100.", "ωB97M-V single points on 6 structures in the DFT code, with a search for lower electronic states (127 atoms): 261 s on one H100.", "r²SCAN+rVV10 force constants by finite differences in the DFT code, 18 runs (26 to 127 atoms): 98 to 2,034 s each on 16 vCPUs (AMD EPYC, Intel Xeon).", "r²SCAN+rVV10 force constants by finite differences in the DFT code (6 atoms): 308 s on 8 vCPUs (Intel Xeon)."]}